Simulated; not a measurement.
{"formula": "Rb2Cu2TiS4", "space_group": "P4_2/mcm", "property": "relaxed structure and ground state", "method": {"name": "vdW-DF-cx", "program": "VASP 6.6.1", "in_general": "The crystal is relaxed with density functional theory in VASP, a plane-wave PAW code, using vdW-DF-cx, a nonlocal van der Waals functional, with spin. DFT starts from a learned potential's guess (PET-MAD or PET-OMat) where that lies near the starting structure, and from the starting structure too where the guess goes far. A few collinear magnetic orders are tried wherever a moment survives, and the relaxation keeps the starting symmetry unless such an order lowers it. All this is at 0 K, for perfectly ordered crystals, without zero-point energy, spin–orbit coupling or a Hubbard U. VASP gives the energies, forces and stresses, and our own optimiser moves the atoms and the cell, with the stress corrected for the finite cutoff."}, "structure": {"cell": {"a": 5.544, "c": 13.108}, "sites": [["Rb", "4i", 0.2599, 0.2599, 0], ["Cu", "4e", 0, 0.5, 0.25], ["Ti", "2b", 0, 0, 0.25], ["S", "8o", 0.2403, 0.2403, 0.3474]], "relaxed_in": "vdW-DF-cx", "starting_structure": "a measured one from the Crystallography Open Database", "before_relaxation": {"space_group": "P4_2/mcm", "cell": {"a": 5.605, "c": 13.154}, "sites": [["Rb", "4i", 0.2631, 0.2631, 0], ["Cu", "4e", 0, 0.5, 0.25], ["Ti", "2b", 0, 0, 0.25], ["S", "8o", 0.2368, 0.2368, 0.348]]}}, "values": {"volume_Å3_per_atom": 22.38, "density_g_per_cm3": 3.91, "formation_energy_eV_per_atom": -1.124, "band_gap_eV": 1.62, "least_direct_gap_eV": 1.87, "magnetic_order": "none"}, "measured": ["Measured at 153 K: a = 5.605 Å and c = 13.154 Å (Huang and Ibers, Inorganic Chemistry, 2001; COD 4319681). The relaxed volume is 2.5% smaller. In the measured cell, the relaxed fractional coordinates put every atom within 0.03 Å of its measured place."], "notes_on_the_results": {"notes": ["Relaxed Rb₂Cu₂TiS₄: space group P4_2/mcm, 18 atoms in the primitive cell, 22.38 Å³ per atom, 3.91 g/cm³", "Neighbours: Rb has 8 S at 3.42 Å [RbS₈ cube]. Cu has 4 S at 2.34 Å and 2 Ti at 2.77 Å [CuS₄ tetrahedron, angles 104 to 114°]. Ti has 4 S at 2.28 Å and 4 Cu at 2.77 Å [TiS₄ tetrahedron]. S has 1 Ti at 2.28 Å, 2 Cu at 2.34 Å and 4 Rb at 3.42 Å. The shortest Rb–Rb distance is 3.76 Å, Rb–Cu 3.82 Å, Rb–Ti 3.86 Å and Cu–Cu 3.92 Å.", "Formation energy: −1.124 eV per atom, from bcc Rb (space group Im-3m), fcc Cu (space group Fm-3m), ω-Ti (space group P6/mmm; vdW-DF-cx puts this form 14 meV per atom lower than hcp Ti) and orthorhombic S₈ (space group Fddd).", "Magnetism: no moments survive from a start with parallel spins.", "Band gap (vdW-DF-cx): 1.62 eV, indirect, from M to Γ. The least direct gap is 1.87 eV, at Γ."]}, "run_times": {"this_calculation": ["VASP, vdW-DF-cx single point, 2 runs (18 atoms): 2.3 min (16 k-points, spin-polarised, light settings) and 3.3 min (64 k-points) on 32 vCPUs (AMD EPYC).", "The learned potential PET-OMat, finite-difference Hessian to precondition DFT's relaxation (18 atoms): 9 s on 4 vCPUs (Intel Xeon).", "VASP, vdW-DF-cx relaxation (18 atoms, 16 k-points, 4 steps): 6.5 min on 32 vCPUs (AMD EPYC).", "VASP, vdW-DF-cx single point with band energies (18 atoms, 32 k-points, bands at 30 k-points): 5.0 min on 32 vCPUs (AMD EPYC).", "Together these used 9.1 vCPU-hours."]}}